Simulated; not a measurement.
{"property": "hyperfine couplings of a paramagnetic defect, as ESR and ENDOR would see them", "host": "wurtzite AlN", "formula": "AlN", "defect": "Re on a site of Al", "symbol": "Re_Al", "charge": -1, "spin_S": "5/2", "method": "Every coupling is calculated by DFT, and not measured, in the plane-wave PAW program VASP 6.6.1 (a patched build), with the tensors as in Szász, Hornos, Marsman and Gali (Phys. Rev. B 88, 075202). Each is under its method's name: the screened hybrid HSE06; DD-PBE0, an unscreened hybrid with a share of 1/ε∞ = 0.236 of exact exchange (with ε∞ from r²SCAN in our DFT code); the meta-GGA r²SCAN; or the GGA PBEsol. With less exact exchange a trapped carrier tends to spread further. The cell has 160 sites, on r²SCAN's lattice from our DFT code, with the Γ point alone, a cutoff of 400 eV and the PAW files Al_GW, N and Re_pv. The starting structure and the spin came from an earlier search over sites, shapes and spins, in r²SCAN and HSE06 in our DFT code. HSE06 relaxed it at that spin, aiming at forces under 0.05 eV/Å. Each method was then made self-consistent at that one structure and spin, from HSE06's orbitals. To show the one k-point's error, which is probably smaller in the hybrids, PBEsol was also run on a 2×2×2 Monkhorst–Pack mesh. The contact term includes VASP's perturbative term for the core's polarisation at N and Re, which VASP finds with a GGA's potential in every method. It leaves out the frozen core's polarisation at Al. No quadrupole coupling is given for Re, as the field gradient there depends too much on the PAW file or on spin–orbit coupling. No zero-field splitting is given, since this method can't give one for spins on heavier atoms or on separate anions. The calculation is scalar-relativistic, with no spin–orbit coupling, and so has no g shift and no orbital term. It has no vibrations either. Nuclear spins, moments and abundances are from EasySpin's table, after Stone (IAEA INDC(NDS)-0658 and 0650).", "lab_check": "For transition-metal guests' own nuclei, the method missed its check against 28 measured couplings: HSE06's median error in a coupling's size was 39%, with 8 within 30%. DD-PBE0's was 39%, r²SCAN's 51% and PBEsol's 48%. Even the 16 d³ and d⁵ ions of V to Fe, which have little orbital moment, were all too small in size in HSE06, by 30 to 57%. The 5 d⁷ and d⁸ ions of Co, Ni and Cu, whose orbital term is left out, were all too large, by 15 to 216%. For nuclei other than transition-metal guests' own, the method passed its check against 73 measured couplings of 45 centres: HSE06's median error in a coupling's size was 7%, with 65 within 30%. DD-PBE0's was 7%, r²SCAN's 10% and PBEsol's 19%. HSE06's median error in 16 measured quadrupole couplings' sizes was 8%, and 58 of 71 centres had the point group of their source's model. Signs weren't checked, and many of the measured values were read from abstracts or from others' tables. Another 8 measured centres have no finished calculation.", "known_error": "In tests in HSE06 on a few centres, the largest coupling of the atom with the most spin changed by up to 7% in a cell twice as large (5 centres, in SiC, AlN, Si₃N₄ and HfO₂), by up to 3% with a higher cutoff and finer grids (9 centres), and by under 1% when relaxed further (10). In the first two of those tests, weaker couplings changed by up to 11% and 6%. All of those were at the Γ point. For five more centres in smaller cells of InGaZnO₄, In₂O₃ and ZnO, three of them at a mean-value point, the higher cutoff and finer grids changed none by over 4%. In narrower gaps the spin reaches further, and the errors are larger: for Se⁺ in Si, in PBEsol, 512 sites on a mesh changed the nearest Si's coupling by about 20%, and a weaker one by over a factor of two. Each PAW file was tested on a few small radicals or free ions, against all-electron X2C in PySCF in the same functional, with the coupling's operator by our own code. Each isotope below has VASP's error in a for the worst test with s-like spin, and for the worst with pure p or d spin, whose a comes from polarisation alone, where there was such a test. Those errors are percentages of the all-electron HSE06 value, and a positive one lies on the side away from zero. With p or d spin, much of r²SCAN's and PBEsol's difference from HSE06 in a is this error in the core's treatment, so b and the atoms' spins compare the functionals more fairly. The field gradients weren't tested in that way. Quadrupole couplings of B, Zn, Ga, Ge and In may be somewhat off. Searching 47 defects again, with three times the random moves, found a state that was over 0.1 eV lower at 5 of their 154 stable charges (3%), all in oxides.", "definitions": "Couplings are for H = S·A·I, with the state's whole spin S, and include the sign of the isotope's magnetic moment. The isotropic part a is the contact term. The axial part b is half of the dipolar principal value of largest size, so an axial tensor has a + 2b along its axis and a − b across it. At g = 2, 28.0 MHz splits a line by 1 mT. Vzz is the electric field gradient's principal value of largest size, and η is |Vxx − Vyy|/|Vzz|. In the methods other than HSE06, b and Vzz are from the principal values whose axes lie nearest to HSE06's. An atom's spin is the net spin, in electrons, of all the space that is nearer to it than to any other atom, so a vacancy's is shared among its neighbours. The parts by angular momentum are those within its PAW sphere, which misses much of a diffuse orbital and can take in some of a neighbour's. Places are in Å from the defect's middle. They and the axes are in the Cartesian frame of the primitive cell below. A small v is a vacancy.", "notes": ["Another state, with S = 1/2, was relaxed too, and in HSE06 lies 0.22 eV above this one.", "Spin lies in the d shell of Re. Except in high-spin d⁵ and octahedral d³, the missing orbital term can change its couplings by up to a factor of three, or even their sign.", "No a is given for Re. ", "Re's b may be too large, through its PAW file.", "The quadrupole coupling of Al may be somewhat too small, through its PAW file."], "structure_in_HSE06": {"in_words": "One Re lies on a 4-fold site of Al, with 4 N at 2.09 to 2.15 Å.", "atoms_as_element_x_y_z_spin": ["Re 0.00 0.00 0.00 3.45", "N 0.00 0.00 2.09 0.19", "N 1.71 0.99 -0.83 0.20", "N -1.71 0.99 -0.83 0.20", "N 0.00 -1.98 -0.84 0.20"]}, "spin_on_all_atoms_by_element": {"HSE06": {"Al": 0.49, "N": 1.06, "Re": 3.45}, "DD-PBE0": {"Al": 0.5, "N": 1.06, "Re": 3.43}, "r²SCAN": {"Al": 0.5, "N": 1.14, "Re": 3.36}, "PBEsol": {"Al": 0.6, "N": 1.24, "Re": 3.16}, "PBEsol on the mesh": {"Al": 0.6, "N": 1.23, "Re": 3.17}}, "isotopes": {"¹⁸⁷Re": {"I": "5/2", "γ/2π_MHz/T": 9.817, "Q_barn": 2.07, "natural_abundance_percent": 62.6, "tests_on_radicals": {"with pure d spin": {"all_electron_a_in_HSE06_MHz": -1908, "VASP's_error_percent": {"HSE06": -3, "r²SCAN": 2, "PBEsol": 18}}}}, "²⁷Al": {"I": "5/2", "γ/2π_MHz/T": 11.103, "Q_barn": 0.1466, "natural_abundance_percent": 100.0, "tests_on_radicals": {"with s-like spin": {"all_electron_a_in_HSE06_MHz": 640, "VASP's_error_percent": {"HSE06": -1, "r²SCAN": -5, "PBEsol": 0}}, "with pure p spin": {"all_electron_a_in_HSE06_MHz": -118, "VASP's_error_percent": {"HSE06": 4, "r²SCAN": 11, "PBEsol": -4}}, "VASP's_error_in_b_in_HSE06_percent": 0}}, "¹⁴N": {"I": "1", "γ/2π_MHz/T": 3.078, "Q_barn": 0.02044, "natural_abundance_percent": 99.632, "tests_on_radicals": {"with s-like spin": {"all_electron_a_in_HSE06_MHz": 127, "VASP's_error_percent": {"HSE06": 2, "r²SCAN": 13, "PBEsol": 5}}, "with pure p spin": {"all_electron_a_in_HSE06_MHz": 26.2, "VASP's_error_percent": {"HSE06": 6, "r²SCAN": 67, "PBEsol": 22}}, "VASP's_error_in_b_in_HSE06_percent": 3}}}, "about_the_shells": "No symmetry was imposed on the runs. The approximate point group has those of the crystal's operations that keep the nearby atoms within 0.07 Å (0.2 Å in a flexible network, if its bonds match), and the main spins and their couplings within 15%, in HSE06 or on a mesh if one was run. Spins and tensors are averaged over it, since the supercell and its k-point often have less symmetry than the defect. Where they split like nuclei by more than that, the group found is too low. A shell is the nuclei of one element that lie about as far from the defect's middle and whose principal values match within about 5% of the largest, by symmetry or by chance. Its values are their mean, and its place, neighbours and axis are those of one of them. Only the defect's own atoms, those with the most spin and the most strongly coupled are given, and none that lies nearly as close to the defect's image in the next cell. The values are for one frozen structure, whose spin can be gathered on fewer atoms than ESR finds. A real centre that hops or tunnels between like distortions shows their average, and one on another of the host's sites may differ.", "approximate_point_group": "C3v", "shells": [{"nucleus": "¹⁸⁷Re", "count": 1, "role": "the defect's own and the one with the most spin in HSE06", "place_Å": "0.00 0.00 0.00", "neighbours": "4 N at 2.09 to 2.15 Å", "spin_on_each_atom": {"HSE06": 3.446, "DD-PBE0": 3.434, "r²SCAN": 3.359, "PBEsol": 3.16, "PBEsol on the mesh": 3.167}, "spin_in_its_sphere_in_HSE06": {"s": 0.047, "p": 0.142, "d": 3.004}, "axial_b_MHz": {"HSE06": -0.09, "DD-PBE0": -0.18, "r²SCAN": -0.77, "PBEsol": -2.78, "PBEsol on the mesh": -2.28}}, {"nucleus": "²⁷Al", "count": 3, "place_Å": "0.00 -1.80 -2.67", "from_the_nearest_atom_with_the_most_spin_Å": 3.22, "neighbours": "4 N at 1.85 to 1.90 Å", "spin_on_each_atom": {"HSE06": 0.018, "DD-PBE0": 0.018, "r²SCAN": 0.018, "PBEsol": 0.022, "PBEsol on the mesh": 0.022}, "spin_in_its_sphere_in_HSE06": {"s": 0.003, "p": 0.004, "d": 0.004}, "isotropic_a_MHz": {"HSE06": 5.88, "DD-PBE0": 5.99, "r²SCAN": 6.27, "PBEsol": 7.2, "PBEsol on the mesh": 6.97}, "axial_b_MHz": {"HSE06": 0.58, "DD-PBE0": 0.58, "r²SCAN": 0.58, "PBEsol": 0.6, "PBEsol on the mesh": 0.6}, "principal_values_in_HSE06_MHz": [7.04, 5.6, 5.0], "axis_of_b_in_HSE06": "0.00 0.16 0.99", "quadrupole_coupling_eQVzz/h_MHz": {"HSE06": -2.46, "DD-PBE0": -2.45, "r²SCAN": -2.35, "PBEsol": -2.32, "PBEsol on the mesh": -2.35}, "η_in_HSE06": 0.68}, {"nucleus": "²⁷Al", "count": 9, "place_Å": "0.00 -1.82 2.41", "from_the_nearest_atom_with_the_most_spin_Å": 3.02, "neighbours": "4 N at 1.85 to 1.90 Å", "spin_on_each_atom": {"HSE06": 0.043, "DD-PBE0": 0.043, "r²SCAN": 0.042, "PBEsol": 0.05, "PBEsol on the mesh": 0.05}, "spin_in_its_sphere_in_HSE06": {"s": 0.002, "p": 0.005, "d": 0.007}, "isotropic_a_MHz": {"HSE06": 3.13, "DD-PBE0": 3.23, "r²SCAN": 3.31, "PBEsol": 4.76, "PBEsol on the mesh": 4.69}, "axial_b_MHz": {"HSE06": -0.42, "DD-PBE0": -0.43, "r²SCAN": -0.42, "PBEsol": -0.45, "PBEsol on the mesh": -0.46}, "principal_values_in_HSE06_MHz": [3.95, 3.16, 2.28], "quadrupole_coupling_eQVzz/h_MHz": {"HSE06": -3.84, "DD-PBE0": -3.83, "r²SCAN": -3.68, "PBEsol": -3.56, "PBEsol on the mesh": -3.55}, "η_in_HSE06": 0.5}, {"nucleus": "²⁷Al", "count": 1, "place_Å": "0.00 0.00 -5.14", "from_the_nearest_atom_with_the_most_spin_Å": 5.14, "neighbours": "4 N at 1.89 Å", "spin_on_each_atom": {"HSE06": 0.004, "DD-PBE0": 0.004, "r²SCAN": 0.004, "PBEsol": 0.005, "PBEsol on the mesh": 0.005}, "spin_in_its_sphere_in_HSE06": {"s": 0.001, "p": 0.002}, "isotropic_a_MHz": {"HSE06": 2.53, "DD-PBE0": 2.54, "r²SCAN": 2.58, "PBEsol": 2.97, "PBEsol on the mesh": 3.13}, "axial_b_MHz": {"HSE06": 0.28, "DD-PBE0": 0.28, "r²SCAN": 0.28, "PBEsol": 0.29, "PBEsol on the mesh": 0.29}, "principal_values_in_HSE06_MHz": [3.09, 2.25, 2.25], "axis_of_b_in_HSE06": "0.00 0.00 1.00", "quadrupole_coupling_eQVzz/h_MHz": {"HSE06": 0.69, "DD-PBE0": 0.7, "r²SCAN": 0.76, "PBEsol": 0.72, "PBEsol on the mesh": 0.67}}, {"nucleus": "¹⁴N", "count": 3, "place_Å": "0.00 -1.98 -0.84", "from_the_nearest_atom_with_the_most_spin_Å": 2.15, "neighbours": "3 Al at 1.84 to 1.85 Å and 1 Re at 2.15 Å", "spin_on_each_atom": {"HSE06": 0.203, "DD-PBE0": 0.204, "r²SCAN": 0.22, "PBEsol": 0.232, "PBEsol on the mesh": 0.231}, "spin_in_its_sphere_in_HSE06": {"s": 0.004, "p": 0.077}, "isotropic_a_MHz": {"HSE06": 2.11, "DD-PBE0": 2.12, "r²SCAN": 4.38, "PBEsol": 1.91, "PBEsol on the mesh": 1.84}, "core's_part_of_a_in_HSE06_MHz": -1.27, "axial_b_MHz": {"HSE06": -0.2, "DD-PBE0": -0.19, "r²SCAN": -0.19, "PBEsol": -0.16, "PBEsol on the mesh": -0.17}, "principal_values_in_HSE06_MHz": [2.37, 2.25, 1.72], "axis_of_b_in_HSE06": "0.00 0.98 -0.17", "quadrupole_coupling_eQVzz/h_MHz": {"HSE06": 0.66, "DD-PBE0": 0.66, "r²SCAN": 0.7, "PBEsol": 0.73, "PBEsol on the mesh": 0.73}, "η_in_HSE06": 0.22}, {"nucleus": "¹⁴N", "count": 1, "place_Å": "0.00 0.00 -3.26", "from_the_nearest_atom_with_the_most_spin_Å": 3.26, "neighbours": "4 Al at 1.89 to 1.90 Å", "spin_on_each_atom": {"HSE06": 0.026, "DD-PBE0": 0.026, "r²SCAN": 0.025, "PBEsol": 0.028, "PBEsol on the mesh": 0.028}, "spin_in_its_sphere_in_HSE06": {"s": 0.003, "p": 0.011}, "isotropic_a_MHz": {"HSE06": 1.73, "DD-PBE0": 1.73, "r²SCAN": 1.74, "PBEsol": 1.79, "PBEsol on the mesh": 1.97}, "core's_part_of_a_in_HSE06_MHz": -0.13, "axial_b_MHz": {"HSE06": 0.28, "DD-PBE0": 0.28, "r²SCAN": 0.28, "PBEsol": 0.28, "PBEsol on the mesh": 0.28}, "principal_values_in_HSE06_MHz": [2.29, 1.45, 1.45], "axis_of_b_in_HSE06": "0.00 0.00 1.00", "quadrupole_coupling_eQVzz/h_MHz": {"HSE06": -0.11, "DD-PBE0": -0.11, "r²SCAN": -0.09, "PBEsol": -0.08, "PBEsol on the mesh": -0.11}, "η_in_HSE06": 0.0}, {"nucleus": "²⁷Al", "count": 6, "place_Å": "-4.67 0.90 2.35", "from_the_nearest_atom_with_the_most_spin_Å": 5.3, "neighbours": "4 N at 1.88 to 1.90 Å", "spin_on_each_atom": {"HSE06": 0.003, "DD-PBE0": 0.003, "r²SCAN": 0.003, "PBEsol": 0.003, "PBEsol on the mesh": 0.003}, "spin_in_its_sphere_in_HSE06": {"s": 0.001, "p": 0.001}, "isotropic_a_MHz": {"HSE06": 1.42, "DD-PBE0": 1.43, "r²SCAN": 1.71, "PBEsol": 1.93, "PBEsol on the mesh": 1.69}, "axial_b_MHz": {"HSE06": 0.19, "DD-PBE0": 0.19, "r²SCAN": 0.2, "PBEsol": 0.19, "PBEsol on the mesh": 0.19}, "principal_values_in_HSE06_MHz": [1.79, 1.25, 1.21], "axis_of_b_in_HSE06": "0.88 -0.32 -0.35", "quadrupole_coupling_eQVzz/h_MHz": {"HSE06": 2.06, "DD-PBE0": 2.06, "r²SCAN": 2.04, "PBEsol": 2.01, "PBEsol on the mesh": 1.98}, "η_in_HSE06": 0.35}, {"nucleus": "¹⁴N", "count": 1, "place_Å": "0.00 0.00 2.09", "from_the_nearest_atom_with_the_most_spin_Å": 2.09, "neighbours": "3 Al at 1.85 Å and 1 Re at 2.09 Å", "spin_on_each_atom": {"HSE06": 0.194, "DD-PBE0": 0.195, "r²SCAN": 0.203, "PBEsol": 0.221, "PBEsol on the mesh": 0.222}, "spin_in_its_sphere_in_HSE06": {"p": 0.051}, "isotropic_a_MHz": {"HSE06": -0.44, "DD-PBE0": -0.43, "r²SCAN": 1.23, "PBEsol": -0.59, "PBEsol on the mesh": -0.5}, "core's_part_of_a_in_HSE06_MHz": -0.93, "axial_b_MHz": {"HSE06": -0.65, "DD-PBE0": -0.64, "r²SCAN": -0.63, "PBEsol": -0.5, "PBEsol on the mesh": -0.5}, "principal_values_in_HSE06_MHz": [-1.73, 0.21, 0.21], "axis_of_b_in_HSE06": "0.00 0.00 1.00", "quadrupole_coupling_eQVzz/h_MHz": {"HSE06": 0.84, "DD-PBE0": 0.83, "r²SCAN": 0.93, "PBEsol": 0.86, "PBEsol on the mesh": 0.83}, "η_in_HSE06": 0.0}], "agreement_between_methods": {"about": "Each is against HSE06. The overlap is 1 − Σ|s − s′|/Σ(|s| + |s′|) over all atoms, and is 1 where their spins are the same. The counts and the mean are over the shells above that have a principal value of 5 MHz or more in HSE06, and the mean is of the changes' sizes, in the principal value whose axis lies nearest to that of HSE06's largest. DD-PBE0 has nearly HSE06's share of exact exchange in this host, so their agreement is little test.", "DD-PBE0": {"overlap_of_the_atoms'_spins": 1.0, "shells_with_the_same_sign_of_a": "1 of 1", "mean_change_in_the_largest_principal_value_percent": 2}, "r²SCAN": {"overlap_of_the_atoms'_spins": 0.98, "shells_with_the_same_sign_of_a": "1 of 1", "mean_change_in_the_largest_principal_value_percent": 5}, "PBEsol": {"overlap_of_the_atoms'_spins": 0.94, "shells_with_the_same_sign_of_a": "1 of 1", "mean_change_in_the_largest_principal_value_percent": 19}}, "host_crystal": {"space_group": "P6_3mc", "primitive_cell_Å": ["3.1071 0.0000 0.0000", "-1.5536 2.6908 0.0000", "0.0000 0.0000 4.9789"], "supercell_matrix": [[-4, 0, 0], [1, -2, 2], [2, 5, 0]], "nearest_image_Å": 12.4}, "run_times": ["a rough start in PBEsol or PBEsol+U, an HSE06 relaxation, and the couplings in HSE06 and then in the three other methods, and in PBEsol on a mesh, in VASP (160 atoms): 10,359 s on 16 vCPUs (AMD EPYC).", "a rough start in PBEsol or PBEsol+U and an HSE06 relaxation of the other state, in VASP (160 atoms): 2,051 s on 16 vCPUs (AMD EPYC)."]}